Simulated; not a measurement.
{"formula": "V3Cr2Pd", "space_group": "P4/mmm", "property": "plasma frequency and Fermi velocity", "method": {"name": "r²SCAN", "program": "The DFT code and BoltzTraP2 26.3.1", "known_error": "In our tests on 28 metals, its plasma frequencies missed the measured ones by 13% in the median and were mostly too high, most of all in the magnets Fe and FeSn, at 1.7 and 2.6 times the measured."}, "notes": ["BoltzTraP2 interpolated the bands from 234 irreducible k-points. The sums over the Fermi surface are at 300 K, without spin–orbit coupling. The plasma frequency is Drude's, unscreened. All electrons are taken to have one mean free path λ, which isn't calculated. Correlations that make electrons heavier are left out.", "These are the figures of the magnetic order that is given, and can change much with that order.", "The remaining notes are on the crystal's structure and ground state.", "r²SCAN puts the magnetic metals Cr, Fe and Co too low in energy beside many of their compounds, so one that has been made can seem unstable, most of all where that element is among its competing phases.", "r²SCAN can give a metal moments that are too large, or that the real one lacks, and can choose the wrong order."], "structure": {"cell": {"a": 2.977, "c": 9.059}, "sites": [["V", "1a", 0, 0, 0], ["V", "2g", 0, 0, 0.3153], ["Cr", "2h", 0.5, 0.5, 0.1629], ["Pd", "1d", 0.5, 0.5, 0.5]], "relaxed_in": "r²SCAN", "starting_structure": "a calculated one from the Alexandria database"}, "values": {"plasma_frequency_eV": 3.31, "rms_fermi_velocity_1e5_m_per_s": 2.61, "resistivity_times_mean_free_path_1e-16_ohm_m2": 14.8, "lowest_plasma_frequency_eV": 2.63, "highest_plasma_frequency_eV": 3.6, "resistivity_times_mean_free_path_along_best_axis_1e-16_ohm_m2": 12.6, "resistivity_times_mean_free_path_along_worst_axis_1e-16_ohm_m2": 22.5, "spin_polarisation_of_current_percent": 8}, "ground_state": {"method": "r²SCAN", "program": "dft", "energy_above_hull_meV_per_atom": 54, "magnetic_order": "ferrimagnetic"}, "notes_on_the_results": {"notes": ["The plasma frequency is 3.60 eV in the ab plane and 2.63 along c, with a root mean square of 3.31.", "The resistivity times λ is 12.6 × 10⁻¹⁶ Ω m² in the ab plane and 22.5 along c, with a harmonic mean of 14.8.", "The mean plasma frequency is 2.43 eV for the majority spin and 2.24 eV for the minority spin, which add in squares. In these sums the two spins have 0.74 and 0.08 states per eV and atom, with root-mean-square velocities of 2.02 and 5.64 × 10⁵ m/s. With one relaxation time, the current's spin polarisation is 8%, in favour of the majority spin."]}, "run_times": {"this_property": ["r²SCAN single point with band energies (6 atoms, 1,152 k-points, bands at 105 k-points, spin-polarised): 28 s on 4 vCPUs (AMD EPYC).", "r²SCAN single point with band energies, 2 runs (6 atoms, 1,152 k-points, spin-polarised): 13 s (bands at 234 k-points) and 17 s (bands at 320 k-points) on 16 vCPUs (AMD EPYC).", "BoltzTraP2, band interpolation and Boltzmann transport, 2 runs (6 atoms): 9 s (14 bands, 105 irreducible k-points) and 11 s (15 bands, 234 irreducible k-points) on 4 vCPUs (AMD EPYC).", "Together these used 11 vCPU-minutes."]}}